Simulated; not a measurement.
{"material": "amorphous SiO₂/largely crystalline HfO₂ with an oxide layer of 50% Nd and 50% Sc, at 3.6×10¹⁴ cations/cm²", "family": "thinner and thicker dipole layers between amorphous silica and largely crystalline hafnia", "design": {"dopant": "Sc", "codopant": "Nd", "share": 50, "cations": 4}, "added_cations_1e14_per_cm2": {"Nd": 1.81, "Sc": 1.81}, "method": "Learned potentials made this structure. NEP89 quenched the two films, and PET-MAD relaxed them, and then, with every mass set to 25 u, melted the middle of the stack at 5000 K, held it at 3200 K for 4.5 ps, cooled it to 1400 K in 9 ps and then to 100 K, and relaxed it. r²SCAN in our DFT code at 500 eV (PAW, Γ point, dipole correction) then relaxed it for up to 12 steps, towards 0.12 eV/Å. Atoms tagged 0 stayed where the potentials put them, and those tagged 2 moved as one body. The undoped stacks' and crystalline oxides' values were calculated beforehand in our DFT code, with the same PAW files. A threshold shift is the vacuum step of a blank, which is the same stack with a layer of HfO₂, less this stack's. The learned potential is poor for open 4f shells, so it melted La in place of Nd, and only the DFT relaxation tells the two apart. There Nd is trivalent, with its 4f electrons held in the core, so their levels are left out of the gap. The blank's layer has as many cations as this one. What HSE06 adds to the blank is taken from a blank with eight. No cell was tested for whether bonds still join the silica to the hafnia.", "check_against_measurements": "At this dose the method failed its check. With La, Al and Y, mean shifts from the blank were 0.165 V off, where predicting no shift gives 0.166, though the three came out in the measured order. From the stack with no layer, which wasn't the check's zero, they were 0.05 V off. The measured values were interpolated or scaled from other doses, and the other elements and quantities are unchecked at this one. No measured shift was compared for Nd. Measured with Sc alone, in other stacks: −0.05 V for a whole film of its oxide, with fixed charge taken out (Adachi et al., ECS Transactions 11(4), 157, 2007).", "limits": "There is no silicon channel, gate metal or fixed charge, and the layer was put at the interface by hand. The potentials have no explicit long-range electrostatics. PET-MAD's energies favour large dipoles more than r²SCAN's do, so it probably exaggerates differences between layers. The slab's free faces can set its gap. The melt's height is fixed by an assumed volume for each oxide, which the added thickness mostly repeats.", "note": "This is one small glass. Its step scatters from glass to glass by 0.6 to 1.2 V, depending on the layer, so only the mean of many is a prediction. A state's shares are as our DFT code divides it among the atoms, and another division would give other shares.", "caution": "Some of these results are doubtful; see the notes after them.", "zero_of_the_shifts": "The blank only adds HfO₂ to HfO₂, which should shift nothing, yet its vacuum step lies 0.21 ± 0.05 V from that of the stack with no layer, for an unknown cause. So the zero of these shifts is unsure by about that much, and those from the blank were mostly more negative than the measured ones.", "threshold_shift_of_all_cells_V": {"mean": -0.239, "standard_error": 0.07, "cells": 127, "mean_from_the_stack_with_no_layer": -0.028}, "r2SCAN": {"vacuum_step_hafnia_less_silica_eV": -1.761, "slab_gap_eV": 4.047, "highest_filled_state_shares": {"O": 0.96, "Si": 0.01, "Hf": 0.03, "Nd": 0.01, "Sc": 0.0}, "lowest_empty_state_shares": {"O": 0.41, "Si": 0.0, "Hf": 0.59, "Nd": 0.0, "Sc": 0.0}, "threshold_shift_V": 0.359, "largest_force_left_eV_per_angstrom": 0.11, "dopants": {"Nd": {"effective_coordination_number": 4.44, "oxygen_bond_angstrom": 2.33, "share_of_its_oxygens_on_Si": 0.5, "share_of_its_oxygens_on_Hf": 0.5}, "Sc": {"effective_coordination_number": 5.2, "oxygen_bond_angstrom": 2.118, "share_of_its_oxygens_on_Si": 0.36, "share_of_its_oxygens_on_Hf": 0.82}}, "Si_O_Si_bridges": 43, "oxygens_on_one_Si": 10, "O_O_bonds": 0}, "structure_from_the_learned_potentials": {"cell_angstrom": [10.5, 10.5, 28.0], "elements": "O O O Si O Si Si Si Si O O O Si O O Si O O Si O Si O O Si O Si O Si O Si O O O O O Si O O Si O Si O O O O O O Si O O O O O O O Si O Si Si Si Si O Si O O O O O Si O O O O Hf O Hf Hf O O O O O O O O O Hf Hf O O O Hf O Hf O O O O Hf O Hf O O O Hf O Hf Hf O O O O Hf Hf Hf O Hf Hf O Hf O O O Hf Hf Hf O O O Hf O Hf O O O O O O O O Hf O O O Nd O O Sc O O Nd Sc O O", "tags": "1010011110010111110000110000100011111101010100100001000111101011010101002212212212222111212111222221221121112122122111121111221212211121211112221111111111", "positions_angstrom": [[2.912, 5.416, 10.343], [8.64, 5.703, 7.663], [2.536, 9.92, 9.202], [5.654, 4.928, 6.853], [6.681, 10.021, 8.963], [6.231, 1.062, 9.241], [0.178, 3.809, 12.056], [3.306, 6.552, 11.475], [1.662, 4.861, 9.433], [6.353, 4.644, 8.3], [8.553, 8.902, 7.545], [0.293, 2.208, 12.218], [1.719, 0.686, 8.644], [0.454, 10.174, 11.649], [9.421, 7.995, 11.763], [10.309, 8.977, 10.839], [1.034, 9.603, 14.047], [0.963, 8.144, 10.079], [2.967, 1.622, 6.075], [2.766, 3.223, 5.764], [8.082, 9.222, 9.042], [2.188, 3.916, 8.133], [7.651, 7.875, 9.89], [1.232, 1.057, 11.561], [8.873, 7.211, 5.516], [7.969, 4.474, 8.51], [9.904, 9.843, 5.504], [2.728, 4.519, 6.718], [0.307, 2.407, 17.001], [0.227, 0.651, 6.045], [0.451, 7.987, 6.886], [4.494, 1.259, 5.582], [6.583, 3.591, 11.747], [9.356, 9.812, 9.81], [8.405, 4.523, 10.011], [2.469, 8.366, 9.48], [1.448, 1.52, 10.012], [7.544, 6.112, 11.904], [8.563, 2.838, 6.122], [2.503, 0.814, 12.558], [8.208, 5.837, 6.092], [7.462, 1.722, 10.151], [2.876, 1.287, 7.669], [5.167, 1.416, 10.469], [8.455, 3.114, 7.736], [5.592, 3.574, 5.988], [9.133, 4.227, 12.4], [9.53, 8.482, 6.332], [0.432, 0.506, 7.661], [6.58, 5.996, 6.045], [1.726, 0.815, 5.383], [3.539, 7.903, 10.591], [4.114, 5.325, 6.979], [0.811, 6.047, 8.672], [7.326, 1.817, 5.707], [7.819, 7.671, 11.502], [3.514, 10.099, 14.831], [2.214, 0.22, 14.075], [4.917, 6.242, 13.971], [1.43, 6.865, 7.42], [6.423, 1.966, 11.459], [1.761, 5.754, 6.269], [7.823, 4.586, 11.497], [0.681, 4.22, 10.573], [8.563, 4.352, 5.437], [0.958, 4.374, 13.375], [5.712, 1.647, 7.821], [4.644, 6.276, 12.353], [5.797, 2.002, 6.25], [6.901, 8.539, 12.456], [2.737, 7.598, 8.05], [9.898, 2.016, 5.741], [8.158, 3.06, 20.804], [9.631, 10.059, 22.188], [6.463, 1.278, 18.884], [9.633, 3.06, 22.188], [1.794, 8.309, 21.085], [7.192, 8.292, 18.954], [0.427, 4.808, 22.556], [2.907, 6.559, 20.8], [4.766, 4.713, 18.424], [5.628, 6.561, 20.607], [8.486, 1.311, 22.617], [3.235, 4.81, 22.615], [8.156, 6.563, 20.804], [2.036, 5.149, 18.996], [1.127, 6.397, 17.66], [8.31, 5.51, 14.794], [0.426, 8.31, 22.559], [9.071, 3.748, 15.157], [5.627, 10.06, 20.607], [5.694, 9.9, 18.296], [1.163, 4.996, 16.005], [6.346, 3.279, 18.435], [0.381, 3.059, 20.6], [5.675, 1.309, 22.564], [2.909, 3.06, 20.8], [8.487, 8.312, 22.617], [4.381, 3.058, 22.19], [3.825, 10.424, 17.548], [7.044, 1.311, 21.092], [3.234, 1.31, 22.614], [9.128, 0.162, 18.141], [6.386, 10.174, 16.498], [7.046, 4.81, 21.09], [8.712, 9.804, 15.051], [1.503, 6.154, 14.324], [0.218, 9.714, 18.525], [0.378, 10.058, 20.601], [7.855, 6.299, 16.498], [0.379, 6.56, 20.602], [8.488, 4.812, 22.616], [10.334, 8.786, 15.335], [7.042, 8.311, 21.094], [1.796, 4.808, 21.085], [3.281, 6.302, 17.058], [8.287, 6.68, 18.334], [2.281, 1.117, 17.058], [8.334, 2.924, 18.033], [4.378, 10.059, 22.191], [6.349, 5.561, 14.306], [1.458, 1.044, 18.916], [7.246, 5.024, 19.045], [4.136, 4.408, 16.462], [1.795, 1.31, 21.084], [9.632, 6.56, 22.188], [1.831, 8.047, 18.887], [5.676, 4.809, 22.561], [9.966, 6.805, 14.506], [4.379, 6.558, 22.191], [5.63, 3.059, 20.606], [3.95, 6.442, 18.936], [9.952, 5.267, 18.262], [0.976, 10.001, 16.699], [3.234, 8.31, 22.613], [1.659, 7.594, 15.801], [0.426, 1.31, 22.556], [4.692, 8.086, 18.095], [3.025, 2.934, 16.833], [5.838, 3.318, 16.54], [10.124, 3.31, 18.567], [2.906, 10.06, 20.801], [8.155, 10.061, 20.804], [5.674, 8.31, 22.566], [8.221, 1.159, 16.392], [4.747, 7.679, 14.761], [2.129, 6.777, 12.561], [3.548, 8.463, 16.296], [1.695, 1.503, 14.971], [3.676, 5.303, 14.602], [6.081, 9.781, 14.073], [0.54, 3.27, 15.207], [6.498, 1.181, 12.838], [9.977, 7.865, 17.618]]}, "structure_after_r2SCAN": {"cell_angstrom": [10.5, 10.5, 28.0], "elements": "O O O Si O Si Si Si Si O O O Si O O Si O O Si O Si O O Si O Si O Si O Si O O O O O Si O O Si O Si O O O O O O Si O O O O O O O Si O Si Si Si Si O Si O O O O O Si O O O O Hf O Hf Hf O O O O O O O O O Hf Hf O O O Hf O Hf O O O O Hf O Hf O O O Hf O Hf Hf O O O O Hf Hf Hf O Hf Hf O Hf O O O Hf Hf Hf O O O Hf O Hf O O O O O O O O Hf O O O Nd O O Sc O O Nd Sc O O", "tags": "1010011110010111110000110000100011111101010100100001000111101011010101002212212212222111212111222221221121112122122111121111221212211121211112221111111111", "positions_angstrom": [[2.959, 5.412, 10.296], [8.64, 5.703, 7.663], [2.552, 9.938, 9.212], [5.654, 4.928, 6.853], [6.681, 10.021, 8.963], [6.24, 1.065, 9.235], [0.228, 3.795, 12.022], [3.425, 6.547, 11.396], [1.684, 4.868, 9.417], [6.353, 4.644, 8.3], [8.553, 8.902, 7.545], [0.358, 2.204, 12.252], [1.719, 0.686, 8.644], [0.425, 10.199, 11.655], [9.472, 7.966, 11.731], [10.34, 8.979, 10.828], [1.261, 9.514, 13.945], [1.021, 8.152, 10.104], [2.967, 1.622, 6.075], [2.766, 3.223, 5.764], [8.082, 9.222, 9.042], [2.188, 3.916, 8.133], [7.654, 7.874, 9.893], [1.252, 1.048, 11.533], [8.873, 7.211, 5.516], [7.969, 4.474, 8.51], [9.904, 9.843, 5.504], [2.728, 4.519, 6.718], [0.502, 2.341, 16.838], [0.227, 0.651, 6.045], [0.451, 7.987, 6.886], [4.494, 1.259, 5.582], [6.622, 3.593, 11.738], [9.373, 9.792, 9.796], [8.43, 4.52, 10.004], [2.511, 8.378, 9.472], [1.416, 1.531, 9.99], [7.63, 6.102, 11.923], [8.563, 2.838, 6.122], [2.589, 0.773, 12.421], [8.208, 5.837, 6.092], [7.485, 1.718, 10.134], [2.876, 1.287, 7.669], [5.187, 1.44, 10.46], [8.455, 3.114, 7.736], [5.592, 3.574, 5.988], [9.18, 4.209, 12.388], [9.53, 8.482, 6.332], [0.432, 0.506, 7.661], [6.58, 5.996, 6.045], [1.726, 0.815, 5.383], [3.636, 7.906, 10.524], [4.114, 5.325, 6.979], [0.811, 6.047, 8.672], [7.326, 1.817, 5.707], [7.871, 7.664, 11.496], [3.744, 10.068, 14.638], [2.4, 0.168, 13.944], [5.055, 6.209, 13.853], [1.43, 6.865, 7.42], [6.45, 1.972, 11.439], [1.761, 5.754, 6.269], [7.863, 4.578, 11.489], [0.707, 4.207, 10.544], [8.563, 4.352, 5.437], [1.054, 4.392, 13.283], [5.712, 1.647, 7.821], [4.79, 6.242, 12.231], [5.797, 2.002, 6.25], [6.974, 8.513, 12.475], [2.737, 7.598, 8.05], [9.898, 2.016, 5.741], [8.373, 3.038, 20.646], [9.847, 10.037, 22.031], [6.696, 1.243, 18.729], [9.849, 3.037, 22.031], [2.01, 8.287, 20.928], [7.402, 8.266, 18.798], [0.643, 4.785, 22.399], [3.123, 6.537, 20.643], [5.011, 4.691, 18.236], [5.844, 6.539, 20.449], [8.702, 1.288, 22.46], [3.451, 4.787, 22.457], [8.371, 6.54, 20.647], [2.268, 5.107, 18.852], [1.327, 6.35, 17.534], [8.469, 5.446, 14.651], [0.642, 8.288, 22.402], [9.237, 3.705, 15.084], [5.843, 10.037, 20.45], [5.914, 9.877, 18.133], [1.332, 4.942, 15.902], [6.58, 3.247, 18.285], [0.596, 3.036, 20.443], [5.891, 1.287, 22.406], [3.125, 3.037, 20.643], [8.702, 8.289, 22.46], [4.597, 3.036, 22.033], [4.052, 10.415, 17.399], [7.26, 1.288, 20.935], [3.45, 1.288, 22.456], [9.36, 0.127, 17.97], [6.6, 10.187, 16.336], [7.262, 4.788, 20.933], [8.99, 9.889, 14.946], [1.648, 6.132, 14.239], [0.435, 9.694, 18.376], [0.594, 10.036, 20.444], [8.046, 6.256, 16.36], [0.594, 6.538, 20.444], [8.703, 4.79, 22.459], [10.517, 8.77, 15.24], [7.258, 8.289, 20.936], [2.012, 4.786, 20.928], [3.497, 6.252, 16.906], [8.498, 6.647, 18.183], [2.498, 1.112, 16.923], [8.57, 2.892, 17.909], [4.594, 10.037, 22.034], [6.447, 5.478, 14.266], [1.673, 1.065, 18.777], [7.469, 4.998, 18.891], [4.408, 4.366, 16.281], [2.011, 1.288, 20.927], [9.847, 6.538, 22.031], [2.069, 8.001, 18.737], [5.891, 4.787, 22.404], [10.106, 6.779, 14.428], [4.594, 6.536, 22.034], [5.846, 3.036, 20.449], [4.171, 6.41, 18.771], [10.157, 5.229, 18.14], [1.254, 9.955, 16.581], [3.449, 8.287, 22.455], [1.84, 7.548, 15.715], [0.642, 1.288, 22.399], [4.907, 8.056, 17.92], [3.259, 2.928, 16.662], [6.09, 3.22, 16.391], [10.361, 3.266, 18.411], [3.122, 10.038, 20.644], [8.371, 10.038, 20.647], [5.89, 8.287, 22.408], [8.402, 1.184, 16.262], [4.907, 7.645, 14.642], [2.283, 6.79, 12.505], [3.708, 8.407, 16.181], [1.918, 1.454, 14.848], [3.803, 5.278, 14.463], [6.129, 9.811, 14.027], [0.73, 3.221, 15.072], [6.531, 1.182, 12.811], [10.185, 7.841, 17.483]]}, "notes_on_the_results": {"known_limit": "Where our DFT code holds a lanthanide's 4f shell in the core, it uses pslibrary's PAW files with an added f projector. That projector was set by agreement with VASP, so a repeat in VASP isn't wholly independent. "}, "run_times": ["melt and quench of 2 cells with the learned potential PET-MAD, 64 runs (154 atoms): 2,997 to 4,966 s each on 4 vCPUs (AMD EPYC, Intel Xeon).", "r²SCAN relaxation in our DFT code, 128 runs (154 atoms): 98 to 805 s each on 16 vCPUs (AMD EPYC, Intel Xeon).", "HSE06 single point in our DFT code, 4 runs (154 atoms): 372 to 585 s each on 16 vCPUs (AMD EPYC)."]}